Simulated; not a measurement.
{"formula": "Y3GaO6", "space_group": "Cmc2_1", "property": "electronic permittivity and Born charges", "method": {"name": "HSE06 perturbation theory, with the ions held, on the structure from r²SCAN", "program": "dft", "known_error": "In our tests of HSE06 on 19 crystals without moments, the electronic permittivity was typically 2% from the measured one, and at worst 35% too low."}, "notes": ["The indices and the reflectance, at normal incidence, hold well below the gap and above the vibrations, and the polarisability is by Clausius and Mossotti's relation. A single permittivity is a mean over directions, and the single index and the reflectance follow from the mean electronic permittivity. The principal indices are listed lowest first, and the birefringence is their spread.", "Tensors have x along a and y in the plane of a and b, and a Born tensor is that of the atom at its site's listed position, with a row for each direction of the field. An element's sites are numbered in the structure's order.", "The structure's stability wasn't tested in HSE06.", "The remaining notes are on the crystal's structure and ground state.", "The gap in r²SCAN is typically 20 to 30% too narrow, by our tests."], "values": {"electronic_permittivity": 3.65, "refractive_index": 1.91, "principal_refractive_indices": [1.898, 1.902, 1.934], "birefringence": 0.036, "reflectance_below_the_gap": 0.098, "electronic_polarisability_Å3_per_formula_unit": 14.9, "electronic_permittivity_tensor": [[3.62, 0, 0], [0, 3.6, 0], [0, 0, 3.74]], "born_charges_e": [{"site": "Y1", "mean": 3.65, "tensor": [[3.58, 0, 0], [0, 3.62, -0.16], [0, -0.12, 3.75]]}, {"site": "Y2", "mean": 3.72, "tensor": [[3.8, 0.29, 0.19], [0.2, 3.68, -0.02], [0.1, -0.07, 3.68]]}, {"site": "Ga", "mean": 2.67, "tensor": [[2.45, 0, 0], [0, 2.59, -0.11], [0, -0.01, 2.97]]}, {"site": "O1", "mean": -2.26, "tensor": [[-2.0, 0, 0], [0, -2.14, 0], [0, -0.03, -2.65]]}, {"site": "O2", "mean": -2.19, "tensor": [[-2.17, 0, 0], [0, -2.39, 0.13], [0, 0.2, -2.02]]}, {"site": "O3", "mean": -2.23, "tensor": [[-2.21, 0.25, 0.05], [0.31, -2.38, -0.21], [0.17, -0.22, -2.1]]}, {"site": "O4", "mean": -2.42, "tensor": [[-2.52, -0.07, -0.22], [-0.04, -2.13, -0.14], [-0.14, -0.12, -2.61]]}]}, "structure": {"cell": {"a": 8.845, "b": 11.095, "c": 5.403}, "sites": [["Y", "4a", 0, 0.1023, 0], ["Y", "8b", 0.1933, 0.3946, 0.0467], ["Ga", "4a", 0, 0.3068, 0.5786], ["O", "4a", 0, 0.2849, 0.2421], ["O", "4a", 0, 0.4601, 0.7219], ["O", "8b", 0.1575, 0.2361, 0.7565], ["O", "8b", 0.1604, 0.0167, 0.2742]], "relaxed_in": "r²SCAN", "starting_structure": "a calculated one from the Materials Project"}, "ground_state": {"method": "r²SCAN", "program": "dft", "energy_above_hull_meV_per_atom": 1, "magnetic_order": "none"}, "notes_on_the_results": {"notes": ["The field's k-mesh was a little too coarse. So the response is corrected by two thirds of the change that r²SCAN shows from that mesh to a converged one, since HSE06's electronic permittivity changed by about that share in our tests. Uncorrected, its mean is 3.64."]}, "run_times": {"this_property": ["HSE06 single point (20 atoms, 12 k-points): 20 s on 16 vCPUs (AMD EPYC).", "HSE06 DFPT permittivity and Born charges with their ground state (20 atoms, 12 k-points): 9.0 min on 16 vCPUs (AMD EPYC).", "r²SCAN DFPT permittivity and Born charges with their ground state (20 atoms, 12 k-points): 1.9 min on 4 vCPUs (AMD EPYC).", "r²SCAN DFPT permittivity and Born charges with their ground state (20 atoms, 48 k-points, 96-point k-mesh for the field's response in a reduced basis): 68 s on 16 vCPUs (AMD EPYC).", "Together these used 2.9 vCPU-hours."]}}